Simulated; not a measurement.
{"formula": "TeO2", "space_group": "P-1", "property": "electric field gradients and quadrupole couplings", "method": {"name": "r²SCAN+rVV10", "program": "dft", "known_error": "In our tests on 74 crystals, 83 quadrupole couplings of various elements lay typically 10% from the measured ones, and within 25% four times in five, though small ones can be far off."}, "notes": ["The gradients are for atoms at rest. Vzz is the tensor's principal value of largest size. A coupling is the size of eQVzz/h, for the isotope's tabulated quadrupole moment Q (Stone, IAEA, INDC(NDS)-0833, 2021). A site's number counts its element's sites in the structure's order.", "Spin–orbit coupling is left out, which can move the gradients at and beside Te. In our tests it moved some heavy elements' by next to nothing, and Bi's in Bi₂Se₃ by over half.", "The remaining notes are on the crystal's structure and ground state.", "The gap in r²SCAN+rVV10 is typically 20 to 30% too narrow, by our tests."], "caution": "Some of these results are doubtful; see the notes after them.", "structure": {"cell": {"a": 5.586, "b": 6.968, "c": 7.85, "alpha": 107.04, "beta": 93.3, "gamma": 109.71}, "sites": [["Te", "2i", 0.034, 0.0363, 0.2492], ["Te", "2i", 0.2563, 0.6741, 0.9727], ["Te", "2i", 0.3824, 0.6327, 0.4132], ["O", "2i", 0.0251, 0.3487, 0.8869], ["O", "2i", 0.0905, 0.332, 0.2644], ["O", "2i", 0.2585, 0.0039, 0.0766], ["O", "2i", 0.2809, 0.0891, 0.4495], ["O", "2i", 0.382, 0.5144, 0.629], ["O", "2i", 0.4724, 0.6759, 0.1706]], "relaxed_in": "r²SCAN+rVV10", "starting_structure": "a calculated one from the Materials Project"}, "values": {"sites": {"Te1": {"Vzz_1e21_V_per_m2": -47.5, "asymmetry": 0.23}, "Te2": {"Vzz_1e21_V_per_m2": -45.3, "asymmetry": 0.19}, "Te3": {"Vzz_1e21_V_per_m2": -53.9, "asymmetry": 0.25}, "O1": {"Vzz_1e21_V_per_m2": -9.78, "asymmetry": 0.81, "Vzz_axis": "at 88° to its shortest bond (to Te)", "isotope": "17O", "quadrupole_coupling_size_MHz": 6.05, "highest_NQR_line_MHz": 1.65}, "O2": {"Vzz_1e21_V_per_m2": 10.4, "asymmetry": 0.71, "Vzz_axis": "at 13° to its shortest bond (to Te)", "isotope": "17O", "quadrupole_coupling_size_MHz": 6.43, "highest_NQR_line_MHz": 1.78}, "O3": {"Vzz_1e21_V_per_m2": 10.3, "asymmetry": 0.47, "Vzz_axis": "at 14° to its shortest bond (to Te)", "isotope": "17O", "quadrupole_coupling_size_MHz": 6.35, "highest_NQR_line_MHz": 1.83}, "O4": {"Vzz_1e21_V_per_m2": 12.0, "asymmetry": 0.45, "Vzz_axis": "at 14° to its shortest bond (to Te)", "isotope": "17O", "quadrupole_coupling_size_MHz": 7.42, "highest_NQR_line_MHz": 2.15}, "O5": {"Vzz_1e21_V_per_m2": 11.5, "asymmetry": 0.75, "Vzz_axis": "at 21° to its shortest bond (to Te)", "isotope": "17O", "quadrupole_coupling_size_MHz": 7.11, "highest_NQR_line_MHz": 1.96}, "O6": {"Vzz_1e21_V_per_m2": 11.4, "asymmetry": 0.26, "Vzz_axis": "at 20° to its shortest bond (to Te)", "isotope": "17O", "quadrupole_coupling_size_MHz": 7.08, "highest_NQR_line_MHz": 2.1}}}, "ground_state": {"method": "r²SCAN+rVV10", "program": "dft", "energy_above_hull_meV_per_atom": 31, "magnetic_order": "none"}, "notes_on_the_results": {"notes": ["By Löwdin's projections, O4's p orbital along the axis of Vzz holds 1.45 electrons, and the two across it 1.80 each on average; O5's p orbital along the axis of Vzz holds 1.46 electrons, and the two across it 1.78 each on average; O6's p orbital along the axis of Vzz holds 1.45 electrons, and the two across it 1.80 each on average. These counts move charge from anions to cations, so they compare only between sites with like neighbours, and to about 0.03 electron. In our tests such counts followed large changes of a gradient, but not always those of about 10%.", "Where the asymmetry is near 1, Vzz's sign and axis say little.", "The remaining notes are on the crystal's structure and ground state.", "The crystal lies 31 meV per atom above another structure of this formula, a measured one (COD 1530871) in space group P4_32_12, whose strongest bonds, judged by their lengths, form a three-dimensional network."]}, "run_times": {"this_property": ["r²SCAN+rVV10 single point with electric field gradients (18 atoms, 140 k-points): 11 s on 16 vCPUs (AMD EPYC).", "r²SCAN+rVV10 single point (18 atoms, 140 k-points): 17 s on 16 vCPUs (AMD EPYC).", "Together these used 7.5 vCPU-minutes."]}}